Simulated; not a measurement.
{"formula": "Sc3ZrCo4", "space_group": "P4/mmm", "property": "magnetic ground state among collinear orders", "method": {"name": "r²SCAN", "program": "dft", "known_error": "On metals of V to Ni other than oxides and halides in our tests, it told rightly whether a magnet has a net moment or is an antiferromagnet in 82 of 96, made strong magnets' net moments 14% too large on average, and gave moments to 13 of 22 that have no magnetic order. Its competing phases and elements may have used any of our builds. Put on one zero, their energies agreed within 0.13 meV per atom in nine of ten, but about one magnetic run in fifty ended in another state."}, "notes": ["The moments are spins alone, and a site's is that within a sphere whose radius is about 0.4 of its atom's shortest bond.", "A label such as Sc1 counts that element's sites, in the structure's order.", "The polarisation is averaged over about 0.1 eV.", "Moments that are too large can reverse the polarisation's sign, as they do in iron.", "In our tests r²SCAN made most magnetic metals' net moments too large, a few by over half. A weak moment can be several times too large, and even a large one may not be real."], "caution": "Some of these results are doubtful; see the notes after them.", "values": {"magnetic_order": "ferromagnetic", "kind_of_order_is_decided_in_this_method": true, "net_moment_μB_per_formula_unit": 1.61, "magnetisation_T": 0.15, "site_moments_μB": {"Sc1": -0.35, "Sc2": -0.33, "Sc3": -0.35, "Zr": -0.37, "Co": 1.2}, "spin_polarisation_at_fermi_level_percent": 40, "list_of_orders": [{"order": "parallel spins", "energy_meV_per_magnetic_atom": 0}, {"order": "spins opposed in all of the Co–Co pairs at 3.12 Å, none at 3.16 Å and all at 3.19 Å", "energy_meV_per_magnetic_atom": 36}, {"order": "spins opposed in none of the Co–Co pairs at 3.12 Å, half at 3.16 Å and none at 3.19 Å", "energy_meV_per_magnetic_atom": 40}, {"order": "spins opposed in none of the Co–Co pairs at 3.12 Å, none at 3.16 Å and all at 3.19 Å", "energy_meV_per_magnetic_atom": 41}]}, "structure": {"cell": {"a": 4.465, "c": 6.313}, "sites": [["Sc", "1a", 0, 0, 0], ["Sc", "1b", 0, 0, 0.5], ["Sc", "1c", 0.5, 0.5, 0], ["Zr", "1d", 0.5, 0.5, 0.5], ["Co", "4i", 0, 0.5, 0.2531]], "relaxed_in": "r²SCAN", "starting_structure": "a calculated one from the Alexandria database"}, "ground_state": {"method": "r²SCAN", "program": "dft", "energy_above_hull_meV_per_atom": 0}, "notes_on_the_results": {"notes": ["By their coarse meshes of k-points, the list's energies can be several meV off.", "The opposed moments on Sc and Zr are too small to count in the order's name, and over 0.5 μB they would make it ferrimagnetic.", "This is the lowest state found from 15 collinear starts. The list's distances and energies, per Co, are from rougher runs with fewer k-points, on the structure relaxed from parallel spins. With the two compared states relaxed and with the full k-points, the best other state lies 29 meV per Co higher. The list leaves out further states, from +41 up."]}}